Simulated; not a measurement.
{"formula": "Cd2SiO4", "space_group": "Fddd", "property": "relaxed structure and ground state", "method": {"name": "vdW-DF3-opt2", "program": "VASP 6.6.1", "in_general": "The crystal is relaxed with density functional theory in VASP, a plane-wave PAW code, using vdW-DF3-opt2, a nonlocal van der Waals functional, with spin. DFT starts from a learned potential's guess (PET-MAD or PET-OMat) where that lies near the starting structure, and from the starting structure too where the guess goes far. A few collinear magnetic orders are tried wherever a moment survives, and the relaxation keeps the starting symmetry unless such an order lowers it. All this is at 0 K, for perfectly ordered crystals, without zero-point energy, spin–orbit coupling or a Hubbard U. VASP gives the energies, forces and stresses, and our own optimiser moves the atoms and the cell, with the stress corrected for the finite cutoff."}, "structure": {"origin_choice": 2, "cell": {"a": 6.031, "b": 9.838, "c": 11.896}, "sites": [["Cd", "16f", 0.125, 0.4415, 0.125], ["Si", "8a", 0.125, 0.125, 0.125], ["O", "32h", 0.0306, 0.27, 0.4493]], "relaxed_in": "vdW-DF3-opt2", "starting_structure": "a calculated one from the Materials Project", "before_relaxation": {"space_group": "Fddd", "origin_choice": 2, "cell": {"a": 6.018, "b": 9.836, "c": 11.923}, "sites": [["Cd", "16f", 0.125, 0.4408, 0.125], ["Si", "8a", 0.125, 0.125, 0.125], ["O", "32h", 0.0307, 0.2712, 0.4487]]}}, "values": {"volume_Å3_per_atom": 12.6, "density_g_per_cm3": 5.96, "formation_energy_eV_per_atom": -1.979, "band_gap_eV": 1.56, "least_direct_gap_eV": 1.66, "magnetic_order": "none"}, "notes_on_the_results": {"notes": ["Relaxed Cd₂SiO₄: space group Fddd, 14 atoms in the primitive cell, 12.60 Å³ per atom, 5.96 g/cm³", "Neighbours: Cd has 6 O (2 at 2.20, 2 at 2.39 and 2 at 2.45 Å) [distorted CdO₆ trigonal prism]. Si has 4 O at 1.65 Å [SiO₄ tetrahedron, angles 103 to 115°]. O has 1 Si at 1.65 Å and 3 Cd (1 at 2.20, 1 at 2.39 and 1 at 2.45 Å). The shortest Cd–Si distance is 3.11 Å and Cd–Cd 3.29 Å.", "Formation energy: −1.979 eV per atom, from hcp Cd (space group P6_3/mmc), Si (space group Fd-3m) and O₂ molecules.", "Magnetism: no moments survive from a start with parallel spins.", "Band gap (vdW-DF3-opt2): 1.56 eV, indirect, from a point near k = (0, 0, 0.67) to Γ. The least direct gap is 1.66 eV, at Γ. Here k is in the reciprocal axes of the conventional cell."]}, "run_times": {"this_calculation": ["VASP, vdW-DF3-opt2 single point, 2 runs (14 atoms): 57 s (5×5×5 k-mesh) and 58 s (32 k-points, spin-polarised, light settings) on 16 vCPUs (AMD EPYC).", "The learned potential PET-OMat, finite-difference Hessian to precondition DFT's relaxation (14 atoms): 11 s on 4 vCPUs (AMD EPYC).", "VASP, vdW-DF3-opt2 relaxation (14 atoms, 32 k-points, 3 steps): 2.1 min on 16 vCPUs (AMD EPYC).", "VASP, vdW-DF3-opt2 single point with band energies (14 atoms, 63 k-points, bands at 101 k-points): 3.0 min on 16 vCPUs (AMD EPYC).", "Together these used 1.9 vCPU-hours."]}}